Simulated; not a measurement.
{"formula": "MgCd4S5", "space_group": "R3m", "property": "point defect", "of": {"defect": "Mg vacancy"}, "method": {"name": "HSE06 supercell at one k-point, with the atoms held where r²SCAN+rVV10 left them after a search in PBEsol, and corrected for its size", "program": "VASP 6.6.1, with our DFT code for the band gap and the permittivities, and pydefect 0.10.1 for the correction", "known_error": "This sort of defect wasn't checked systematically, but donors' levels deeper than 0.1 eV were 0.3 eV from measured ones on average, and anion vacancies' 0.5 eV; it binds localised holes less deeply than our study in r²SCAN, by up to 2 eV in the widest gaps."}, "notes": ["Charges from +2 to −2 were calculated, in a supercell of 70 atoms whose images lie 10.9 Å apart. There, at one mean-value k-point, away from Γ, VASP relaxed 29 defect structures with PBEsol, and then, with r²SCAN+rVV10, the best at each charge that the defect held. A relaxation stops, often at its first step in the second functional, once it is predicted to gain under 4 meV more in the first or 8 meV in the second, and that gain is counted. One that runs out of steps may have up to 50 meV left. The size correction (after Kumagai and Oba) uses a static permittivity of 8.2 to 8.3 by axis.", "At a charge of 0 or above, the vacancy's holes can bond the anions around it in many ways. So further starting structures brought those anions together, or moved one towards the empty site. The most promising new structures, if any, were also relaxed in r²SCAN+rVV10, and count where it finds them clearly lower. A still lower one isn't ruled out.", "Only the nearest neighbours are listed, so longer bonds may be left out.", "The remaining notes are on the crystal's structure and ground state.", "The gap in r²SCAN+rVV10 is typically 20 to 30% too narrow, by our tests."], "values": {"host_band_gap_eV": 2.39, "stable_charges": [2, 0, -2], "further_charges_may_be_stable": true, "transition_levels": [{"charges": "+2/0", "above_valence_band_eV": 0.78, "below_conduction_band_eV": 1.61}, {"charges": "0/-2", "above_valence_band_eV": 1.08, "below_conduction_band_eV": 1.3}]}, "structure": {"cell": {"a": 4.108, "c": 50.325}, "sites": [["Mg", "3a", 0, 0, 0], ["Cd", "3a", 0, 0, 0.2], ["Cd", "3a", 0, 0, 0.398], ["Cd", "3a", 0, 0, 0.6008], ["Cd", "3a", 0, 0, 0.7991], ["S", "3a", 0, 0, 0.1497], ["S", "3a", 0, 0, 0.3476], ["S", "3a", 0, 0, 0.5506], ["S", "3a", 0, 0, 0.7488], ["S", "3a", 0, 0, 0.9515]], "relaxed_in": "r²SCAN+rVV10", "starting_structure": "a calculated one from the Alexandria database"}, "ground_state": {"method": "r²SCAN+rVV10", "program": "our DFT code", "energy_above_hull_meV_per_atom": 16, "magnetic_order": "none"}, "notes_on_the_results": {"notes": ["VASP then ran HSE06 on five of the defect's structures and on the perfect cell, with the atoms held. Those are the states that were stable in r²SCAN or might become so. The valence-band top is the perfect cell's highest level, moved by r²SCAN's step from its k-point to the true top, and the gap of 2.4 eV is HSE06's by our DFT code.", "A hybrid can put a charge's structures and spins in another order than r²SCAN+rVV10 does, and tends to favour bonds between anions. So any other one that r²SCAN+rVV10 had relaxed was to be repeated too, if by r²SCAN+rVV10's differences of energy it would come within 0.2 eV of being stable in HSE06, within 0.5 eV at a charge that HSE06 hadn't yet run, or within 0.8 eV where it has more such bonds than r²SCAN+rVV10's choice. That added two runs, at a charge of +2 and +1, but none of them changes the stable states. One further state at a charge of +1 was left out, since r²SCAN+rVV10 holds its carriers only loosely. It may be stable all the same.", "As the Fermi level rises through the gap, the defect's charge goes from +2 to 0, then −2. (+2/0) lies 0.78 eV above the valence-band top and 1.61 eV below the conduction-band bottom. It takes more than one electron at once, and there the charge +1 lies at most 0.78 eV higher (which is what a free hole adds to the charge of 0), so the size of any negative U isn't known. (0/−2) lies 1.08 eV above the valence-band top and 1.30 eV below the conduction-band bottom. It takes more than one electron at once (negative U), and there the charge −1 lies 0.21 eV higher.", "Counting from the valence-band top, the study from r²SCAN+rVV10's energies, in the same gap, has (+2/−1) unsettled at 0.62 eV; (−1/−2) at 1.30 eV. That study's energy at a charge of −1 isn't plain r²SCAN's, whose self-interaction tends to spread a carrier. The trapped hole's energy is taken from its orbital, as calculated in the same structure without that carrier.", "At a charge of −2, its 4 nearest S (at first 2.44 to 2.48 Å away) move by under 0.05 Å on average. At a charge of 0, one S atom nearby moves 1.2 Å towards the site, and then has 1 S at 2.11 Å, while one other S atom moves 0.7 Å. At a charge of +2, one S atom nearby moves 2.3 Å, into the empty site, and then has 2 S at 2.11 Å.", "With self-interaction taken out, the study in r²SCAN traps a hole 1.30 eV from the valence-band top, at a charge of −1. Methods can differ by half an eV or more on such a carrier, even on one structure."]}, "run_times": {"this_property": ["Our DFT code, r²SCAN single point, 2 runs (10 atoms): 7 s (49 k-points) and 14 s (196 k-points) on 4 vCPUs (AMD EPYC).", "Our DFT code, r²SCAN single point with band energies, 3 runs (10 atoms): from 8 s (49 k-points, bands at 3 k-points) to 14 s (49 k-points, bands at 28 k-points) on 4 vCPUs (AMD EPYC), summing to 35 s.", "Our DFT code, HSE06 single point (10 atoms, 49 k-points): 30 s on 16 vCPUs (AMD EPYC).", "Our DFT code, r²SCAN DFPT Γ-point phonons, permittivity and Born charges with their ground state (10 atoms, 100 k-points, further k-points of its own for the field's response): 67 s on 16 vCPUs (AMD EPYC).", "pydefect, finite-size charge corrections, 41 runs: 2 to 6 s each on 4 vCPUs, summing to 1.9 min.", "Its runs, timed or not, include those on the perfect crystal, and the semilocal search for the defect's structures."]}}